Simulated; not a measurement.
{"formula": "Sc3MgIn2", "space_group": "C2/m", "property": "electric field gradients and quadrupole couplings", "method": {"name": "r²SCAN", "program": "dft", "known_error": "In our tests on 74 crystals, none a known magnet or with a U, 83 quadrupole couplings lay typically 10% from the measured ones, but small ones can be far off, and in four salts with nearly degenerate d orbitals Fe's Mössbauer splittings were mostly 1.6 to 3 times too large."}, "notes": ["The gradients are for atoms at rest. Vzz is the tensor's principal value of largest size. A coupling is the size of eQVzz/h, for the isotope's tabulated quadrupole moment Q (Stone, IAEA, INDC(NDS)-0833, 2021). A site's number counts its element's sites in the structure's order.", "Spin–orbit coupling is left out, which can move the gradients at and beside In. In our tests it moved some heavy elements' by next to nothing, and Bi's in Bi₂Se₃ by over half.", "The gradients are those of the magnetic state, whose order, uneven filling of the orbitals or slight distortion can give a site a gradient or an asymmetry that the structure's symmetry forbids. Where it makes a site's atoms differ, the largest is given. An NQR line leaves out the hyperfine field of that order, which would split it."], "caution": "Some of these results are doubtful; see the notes after them.", "values": {"sites": {"Sc1": {"Vzz_1e21_V_per_m2": 0.39, "asymmetry": 0.48, "isotope": "45Sc", "quadrupole_coupling_size_MHz": 2.09, "highest_NQR_line_MHz": 0.437}, "Sc2": {"Vzz_1e21_V_per_m2": 0.49, "asymmetry": 0.1, "isotope": "45Sc", "quadrupole_coupling_size_MHz": 2.6, "highest_NQR_line_MHz": 0.556}, "Sc3": {"Vzz_1e21_V_per_m2": 0.34, "asymmetry": 0.44, "isotope": "45Sc", "quadrupole_coupling_size_MHz": 1.8, "highest_NQR_line_MHz": 0.377}, "Mg": {"Vzz_1e21_V_per_m2": -0.08, "asymmetry": 0.54, "isotope": "25Mg", "quadrupole_coupling_size_MHz": 0.379, "highest_NQR_line_MHz": 0.108}, "In1": {"Vzz_1e21_V_per_m2": 1.31, "asymmetry": 0.34, "Vzz_axis": "along c (towards a neighbouring Sc)", "isotope": "115In", "quadrupole_coupling_size_MHz": 24.5, "highest_NQR_line_MHz": 4.04}, "In2": {"Vzz_1e21_V_per_m2": -4.9, "asymmetry": 0.05, "Vzz_axis": "at 52° to its shortest bond (to Sc)", "isotope": "115In", "quadrupole_coupling_size_MHz": 91.4, "highest_NQR_line_MHz": 15.2}, "In3": {"Vzz_1e21_V_per_m2": 1.37, "asymmetry": 0.62, "Vzz_axis": "towards a neighbouring Sc", "isotope": "115In", "quadrupole_coupling_size_MHz": 25.6, "highest_NQR_line_MHz": 4.14}}}, "structure": {"cell": {"a": 8.855, "b": 4.924, "c": 12.322, "beta": 93.01}, "sites": [["Sc", "4i", 0.0033, 0, 0.2516], ["Sc", "4i", 0.3312, 0, 0.5797], ["Sc", "4i", 0.3339, 0, 0.0802], ["Mg", "4i", 0.331, 0, 0.8313], ["In", "2a", 0, 0, 0], ["In", "2c", 0, 0, 0.5], ["In", "4i", 0.3359, 0, 0.3232]], "relaxed_in": "r²SCAN", "starting_structure": "a calculated one from the Alexandria database"}, "ground_state": {"method": "r²SCAN", "program": "dft", "energy_above_hull_meV_per_atom": 25, "magnetic_order": "antiferromagnetic"}, "notes_on_the_results": {"notes": ["By Löwdin's projections, In1's p orbital along the axis of Vzz holds 1.06 electrons, and the two across it 1.08 each on average; In2's p orbital along the axis of Vzz holds 0.92 electrons, and the two across it 0.83 each on average; In3's p orbital along the axis of Vzz holds 0.95 electrons, and the two across it 0.99 each on average. These counts move charge from anions to cations, so they compare only between sites with like neighbours, and to about 0.03 electron. In our tests an imbalance of under 0.2 electron followed the gradient poorly.", "At Sc1, Sc2, Sc3 and Mg, a coarser mesh of k-points may change the gradient by up to a quarter, or by 0.04 × 10²¹ V/m² where it is small.", "The remaining notes are on the crystal's structure and ground state.", "The crystal's relaxation began in space group P-3m1 with 12 atoms in the primitive cell, and didn't keep that symmetry.", "DFT often gives a metal weak moments that the real one lacks, so this one's may not be real."]}, "run_times": {"this_property": ["r²SCAN single point with electric field gradients, 2 runs (24 atoms, spin-polarised): 1.8 min (168 k-points) and 2.7 min (360 k-points) on 16 vCPUs (AMD EPYC).", "r²SCAN single point (24 atoms, 200 k-points, spin-polarised): 2.2 min on 16 vCPUs (AMD EPYC).", "Together these used 1.8 vCPU-hours."]}}